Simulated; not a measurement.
{"formula": "BaGaAs", "space_group": "Cm", "property": "effective masses", "method": {"name": "r²SCAN+rVV10 without spin–orbit coupling or phonons, as the bare bands' conductivity masses, averaged over each edge's carriers at 300 K", "program": "The DFT code and BoltzTraP2 26.3.1", "known_error": "In our tests against HSE06 with spin–orbit coupling, r²SCAN's mean masses were 8% off for the electrons of 12 semiconductors and 13% off for the holes of nine, which were mostly too light."}, "notes": ["A carrier's mass is the harmonic mean over directions.", "The distance to the next band is the least at one k-point, among the states within 0.1 eV of the edge.", "Coordinates of k are in the reciprocal axes of the conventional cell."], "caution": "The crystal's structure or ground state is in some doubt; see the notes after the results.", "values": {"electron_mass_mₑ": 0.61, "electron_masses_by_direction_mₑ": {"along b": 0.35, "at 2° from the normal to the bc plane": 0.7, "at 2° from c": 1.6}, "electron_density_of_states_mass_mₑ": 0.81, "effective_density_of_conduction_states_at_300_K_per_cm3": 1.8e+19, "conduction_bottom_at": "zone-boundary point k = (0, 0, 0.5)", "distance_to_the_next_conduction_band_eV": 0.54, "hole_mass_mₑ": 0.65, "hole_masses_by_direction_mₑ": {"along b": 0.51, "along a": 0.54, "normal to the ab plane": 1.2}, "hole_density_of_states_mass_mₑ": 0.69, "effective_density_of_valence_states_at_300_K_per_cm3": 1.4e+19, "valence_top_at": "zone-boundary point k = (1, 0, 0)", "distance_to_the_next_valence_band_eV": 0.56}, "structure": {"cell": {"a": 11.878, "b": 4.436, "c": 6.83, "beta": 108.18}, "sites": [["Ba", "2a", 0, 0, 0], ["Ba", "2a", 0.3454, 0, 0.4294], ["Ga", "2a", 0.0735, 0, 0.5478], ["Ga", "2a", 0.6482, 0, 0.7836], ["As", "2a", 0.2746, 0, 0.8803], ["As", "2a", 0.6287, 0, 0.3663]], "relaxed_in": "r²SCAN+rVV10", "starting_structure": "a calculated one from the Alexandria database"}, "ground_state": {"method": "r²SCAN+rVV10", "program": "dft", "energy_above_hull_meV_per_atom": 116, "magnetic_order": "none"}, "notes_on_the_results": {"notes": ["The remaining notes are on the crystal's structure and ground state.", "In r²SCAN+rVV10, a gap as narrow as this crystal's is often half the real one, or less."]}, "run_times": {"this_property": ["r²SCAN+rVV10 single point with band energies (6 atoms, 135 k-points, bands at 86 k-points): 31 s on 4 vCPUs (Intel Xeon).", "r²SCAN+rVV10 single point with band energies, 4 runs (6 atoms, 135 k-points): from 12 s (bands at 294 k-points) to 16 s (bands at 262 k-points) on 16 vCPUs (Intel Xeon), summing to 54 s.", "BoltzTraP2, band interpolation and Boltzmann transport (6 atoms, 3 bands, 602 irreducible k-points): 6 s on 4 vCPUs (AMD EPYC).", "Together these used 17 vCPU-minutes."]}}